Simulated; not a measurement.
{"formula": "Ca3Be6(B3O10)(BO3)2F", "space_group": "P6_3/m", "property": "elastic stiffness", "method": {"name": "r²SCAN, from the stresses under strains of about 1% with the atoms relaxed, at 0 K", "program": "dft", "known_error": "In our tests of r²SCAN on semiconductors and insulators without moments, the bulk modulus was typically 6% from the measured one (167 crystals), and the shear modulus 4%, mostly too high (57)."}, "notes": ["The constants are the independent ones, in Voigt's notation, with x along a and y in the plane of a and b.", "The first three moduli are a polycrystal's, as Hill's means of Reuss's and Voigt's bounds, and they give the sound speeds and the Debye temperature. The hydrostatic bulk modulus is a single crystal's, in the limit of zero pressure. The minimum conductivity is Cahill's estimate of what vibrations alone would carry in the same solid fully disordered, at high temperature, and isn't the crystal's.", "An elastically stable crystal can still have unstable vibrations.", "The remaining notes are on the crystal's structure and ground state.", "The gap in r²SCAN is typically 20 to 30% too narrow, by our tests."], "values": {"bulk_modulus_GPa": 154, "shear_modulus_GPa": 90.5, "young_modulus_GPa": 227, "poisson_ratio": 0.25, "elastically_stable": true, "elastic_constants_GPa": {"C11": 323, "C12": 97.1, "C13": 65.6, "C33": 291, "C44": 62.3}, "density_g_per_cm3": 3.1, "hydrostatic_bulk_modulus_GPa": 154, "bulk_modulus_bounds_GPa": [154, 155], "shear_modulus_bounds_GPa": [86.2, 94.8], "universal_anisotropy_index": 0.51, "bulk_over_shear_modulus": 1.7, "young_moduli_along_x_y_z_GPa": [287, 287, 271], "linear_compressibilities_along_x_y_z_per_TPa": [1.98, 1.98, 2.54], "longitudinal_sound_speed_km_per_s": 9.41, "transverse_sound_speed_km_per_s": 5.4, "mean_sound_speed_km_per_s": 6.0, "debye_temperature_K": 869, "minimum_lattice_thermal_conductivity_W_per_m_K": 2.7}, "structure": {"cell": {"a": 8.964, "c": 7.74}, "sites": [["Ca", "6h", 0.0476, 0.5106, 0.25], ["Be", "12i", 0.1438, 0.8207, 0.5714], ["B", "4f", "1/3", "2/3", 0.5551], ["B", "6h", 0.0883, 0.8914, 0.25], ["O", "2a", 0, 0, 0.25], ["O", "6h", 0.2886, 0.2336, 0.25], ["O", "12i", 0.0645, 0.2666, 0.0999], ["O", "12i", 0.1757, 0.6584, 0.5566], ["F", "2c", "1/3", "2/3", 0.25]], "relaxed_in": "r²SCAN", "starting_structure": "a measured one from the Crystallography Open Database"}, "ground_state": {"method": "r²SCAN", "program": "dft", "energy_above_hull_meV_per_atom": 0, "magnetic_order": "none"}, "run_times": {"this_property": ["r²SCAN relaxation in a fixed cell for the elastic constants, 5 runs (62 atoms, 4×4×4 k-mesh): from 14 s (1 step) to 99 s (5 steps) on 16 vCPUs (AMD EPYC), summing to 3.9 min."]}}